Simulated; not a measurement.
{"formula": "KTlFeBr5", "space_group": "C2/c", "property": "magnetic ordering temperature, exchange couplings and magnons", "method": {"name": "r²SCAN+U+rVV10 (U = 2.5 eV on Fe) fit to collinear orders' energies, with a classical Monte Carlo", "program": "The DFT code and UppASD 6.0.2", "known_error": "On oxides and fluorides with a U it was mostly too low, and came within a quarter of the measured ordering temperature for 7 of 9 in our first test but only 1 of 11 in a second, where it gave 0.1 to 2 times the measured one, and it was far too high for a ferromagnetic iodide."}, "notes": ["These values belong to the calculated collinear order, which may well not be the real one, and another order would have others.", "The couplings are from the energies of collinear orders, with the relaxed crystal held. 15 runs were made, in cells of up to 32 atoms. The k-meshes have 12 to 27 points.", "The Curie–Weiss temperature is much rougher than an ordering temperature, and can have the wrong sign where couplings compete.", "With the same couplings, quantum spins S would have mean-field and Curie–Weiss temperatures (S + 1)/S times as large as these classical ones.", "With a U the couplings and magnons may still be too strong. Classical spins order too low, which can hide that in the temperature.", "The values leave out spin–orbit coupling.", "The remaining notes are on the crystal's structure and ground state.", "In our tests on five chlorides and bromides, the gap in r²SCAN with a U was up to 1.5 eV too narrow.", "r²SCAN+U+rVV10 can choose the wrong magnetic order, or give one to a crystal that really has none."], "caution": "Some of these results are doubtful; see the notes after them.", "values": {"neel_temperature_K": null}, "structure": {"cell": {"a": 10.772, "b": 15.262, "c": 7.845, "beta": 122.14}, "sites": [["K", "4c", 0.25, 0.25, 0], ["Tl", "4e", 0, 0.0888, 0.25], ["Fe", "4e", 0, 0.395, 0.25], ["Br", "4e", 0, 0.8933, 0.25], ["Br", "8f", 0.0717, 0.2967, 0.5222], ["Br", "8f", 0.1979, 0.4804, 0.3083]], "relaxed_in": "r²SCAN+U+rVV10 (U = 2.5 eV on Fe)", "starting_structure": "a calculated one from the Alexandria database"}, "ground_state": {"method": "r²SCAN+U+rVV10", "program": "dft", "energy_above_hull_meV_per_atom": 77, "magnetic_order": "antiferromagnetic"}, "notes_on_the_results": {"notes": ["The fit is too poor for any of the figures below to be given as a value. Such a misfit comes from couplings of more than two spins, from orbitals that are filled differently in different orders, or from longer couplings than could be fitted.", "They are fitted to E = −Σ J e·e over pairs of unit vectors, so a positive J favours parallel spins. There are 6 couplings, out to 9.4 Å, which take in those of longer bonds. Of the couplings, 3 are too small to tell from none, and taken as none. The fit misses the energies by 0.30 meV per spin, where those energies span 1.8 meV per spin. The spins are Fe 5.0 μB, by the orders' net moments.", "The chief couplings in meV, each with the first atom's number of such neighbours and how their spins lie: Fe–Fe −0.36 (2 at 5.07 Å, opposed), −0.37 (2 at 9.30 Å, opposed), −0.32 (2 at 9.36 Å, parallel).", "All of one atom's couplings add up to: Fe +0.83 meV. In such a sum each counts as positive where it favours this order. In the model, parallel spins lie 1.5 meV per spin above this order, with the structure held.", "Cooled in UppASD, the model ends in a spiral or canted state, 0.56 meV per spin below this order. That gain is 57.5% of the cooled state's energy. In that state the Fe–Fe pairs at 5.07 Å that are opposed in this order have a mean cosine of −0.81, and the Fe–Fe pairs at 9.36 Å that are parallel in this order have a mean cosine of −0.98. The gain is under twice what the fit misses its own energies by, so it doesn't show which state is really lower.", "In a classical Monte Carlo (UppASD) the cooled state orders at 5.1 K, against 7.4 K in mean field. That state isn't the collinear order that was calculated. The order's stiffness depends on distant couplings, which stand in for all longer ones, so the Monte Carlo's figure is rough. The Curie–Weiss temperature is −8.2 K for these classical spins.", "The remaining notes are on the crystal's structure and ground state.", "The crystal's relaxation moved far from the starting structure."]}, "run_times": {"this_property": ["r²SCAN+U+rVV10 single point, 15 runs (spin-polarised): from 7 s (16 atoms, 3×3×3 k-mesh) to 37 s (32 atoms, 12 k-points) on 16 vCPUs, summing to 5.5 min.", "UppASD, classical Heisenberg Monte Carlo temperature scan with the model's ground state (2 spins and 6 couplings per cell, supercells of some thousands of spins): 21 s on 16 vCPUs (AMD EPYC).", "Together these used 94 vCPU-minutes."]}}